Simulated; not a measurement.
{"formula": "LaCo4Ga", "space_group": "P-6m2", "property": "plasma frequency and Fermi velocity", "method": {"name": "r²SCAN", "program": "The DFT code and BoltzTraP2 26.3.1", "known_error": "In our tests on 28 metals, its plasma frequencies missed the measured ones by 13% in the median and were mostly too high, most of all in the magnets Fe and FeSn, at 1.7 and 2.6 times the measured."}, "notes": ["BoltzTraP2 interpolated the bands from 189 irreducible k-points. The sums over the Fermi surface are at 300 K, without spin–orbit coupling. The plasma frequency is Drude's, unscreened. All electrons are taken to have one mean free path λ, which isn't calculated. Correlations that make electrons heavier are left out.", "These are the figures of the magnetic order that is given, and can change much with that order.", "The remaining notes are on the crystal's structure and ground state.", "r²SCAN puts the magnetic metals Cr, Fe and Co too low in energy beside many of their compounds, so one that has been made can seem unstable, most of all where that element is among its competing phases.", "r²SCAN can give a metal moments that are too large, or that the real one lacks, and can choose the wrong order."], "structure": {"cell": {"a": 5.223, "c": 3.856}, "sites": [["La", "1a", 0, 0, 0], ["Co", "1c", "1/3", "2/3", 0], ["Co", "3k", 0.495, 0.505, 0.5], ["Ga", "1e", "2/3", "1/3", 0]], "relaxed_in": "r²SCAN", "starting_structure": "a guess, made by putting other elements into another crystal's structure, and relaxing or resizing it with learned potentials"}, "values": {"plasma_frequency_eV": 3.9, "rms_fermi_velocity_1e5_m_per_s": 3.09, "resistivity_times_mean_free_path_1e-16_ohm_m2": 12.2, "lowest_plasma_frequency_eV": 3.36, "highest_plasma_frequency_eV": 4.81, "resistivity_times_mean_free_path_along_best_axis_1e-16_ohm_m2": 10.2, "resistivity_times_mean_free_path_along_worst_axis_1e-16_ohm_m2": 13.6, "spin_polarisation_of_current_percent": 33}, "ground_state": {"method": "r²SCAN", "program": "dft", "energy_above_hull_meV_per_atom": 160, "magnetic_order": "ferromagnetic"}, "notes_on_the_results": {"notes": ["The plasma frequency is 3.36 eV in the ab plane and 4.81 along c, with a root mean square of 3.90.", "The resistivity times λ is 13.6 × 10⁻¹⁶ Ω m² in the ab plane and 10.2 along c, with a harmonic mean of 12.2.", "The mean plasma frequency is 3.18 eV for the majority spin and 2.26 eV for the minority spin, which add in squares. In these sums the two spins have 0.22 and 0.70 states per eV and atom, with root-mean-square velocities of 5.13 and 2.06 × 10⁵ m/s. With one relaxation time, the current's spin polarisation is 33%, in favour of the majority spin.", "The remaining notes are on the crystal's structure and ground state.", "Another structure of this formula, one built by analogy with a form of TbCo₄Ga, in space group P6/mmm, lies 64 meV per atom below the crystal."]}, "run_times": {"this_property": ["r²SCAN single point with band energies (6 atoms, 1,400 k-points, bands at 84 k-points, spin-polarised): 71 s on 4 vCPUs (Intel Xeon).", "r²SCAN single point with band energies, 2 runs (6 atoms, 1,400 k-points, spin-polarised): 26 s (bands at 320 k-points) and 27 s (bands at 189 k-points) on 16 vCPUs (Intel Xeon).", "BoltzTraP2, band interpolation and Boltzmann transport, 2 runs (6 atoms, 16 bands): 12 s (84 irreducible k-points) and 13 s (189 irreducible k-points) on 4 vCPUs (AMD EPYC).", "Together these used 21 vCPU-minutes."]}}